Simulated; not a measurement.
{"formula": "TlPaTeO6", "space_group": "P-31c", "property": "orbital make-up of the electronic states", "method": {"name": "r²SCAN, with Löwdin's projections of the states", "program": "our DFT code", "known_error": "In our tests on 61 crystals, our DFT code and VASP agreed within 0.05 eV on a centre and 1 point on a share nine times in ten, but another choice of orbitals often changes a share by 10 to 60% of itself, and typically moves a centre by 0.1 eV, or by 0.3 for an early metal's d and 0.7 for a metal's p."}, "notes": ["Our DFT code projects the states on free atoms' orbitals, made orthogonal by Löwdin's method, and our own script averages over energy, so counts and shares are approximate.", "A shell's centre is the mean energy of the middle 80% of its filled states, over all its element's atoms, and its marks are the means around their 10% and 90% points. Its count includes its share of the bonds, so a formally empty shell has one too.", "What a shell has below the lowest energy that is counted, as in the 2s bands of N, O and F, is left out, so its count can be short.", "Energies are from the valence-band top, and states are counted down to −12 eV, or −17 for Tl 6s and Te 5s. A shell may have gaps between its marks, so its centre is a mean and needn't be a level. Weight in a distant band can pull a mark far out, and the centre too.", "In reality the 5f states of Pa are much changed by spin–orbit coupling and by correlation, which are left out, so their figures are only a rough guide.", "The shares of the highest filled and the lowest empty state are means over any states that are degenerate with them. Those within 0.3 eV can differ, since a flatter band nearby can outweigh that state.", "The rest of the states lies in shells that aren't named, such as most elements' outer s, or in no orbital, as between the atoms. Most metals' empty p shells aren't projected on, so their neighbours' counts and shares take in part of that weight.", "The d shell of Pa is wide enough to take in part of the neighbours' states, so its weight in the filled states can be too high.", "These states are calculated without spin–orbit coupling, which would split Te 5p and Tl 6p.", "The remaining notes are on the crystal's structure and ground state.", "Few compounds of Pa have been made, so a missing competing phase is likelier than usual.", "Where empty 5f levels set the gap, that in r²SCAN can be far narrower than a hybrid functional's, and we haven't tested it against measurement."], "values": {"filled_shells": {"Tl 6s": {"electrons_per_atom": 1.9, "centre_eV": -2.23, "lower_mark_eV": -4.4, "upper_mark_eV": -0.3}, "Tl 6p": {"electrons_per_atom": 0.4, "centre_eV": -2.63, "lower_mark_eV": -5.0, "upper_mark_eV": -1.4}, "Pa 6d": {"electrons_per_atom": 1.5, "centre_eV": -3.58, "lower_mark_eV": -5.8, "upper_mark_eV": -1.8}, "Pa 5f": {"electrons_per_atom": 1.4, "centre_eV": -2.12, "lower_mark_eV": -4.7, "upper_mark_eV": -1.0}, "Te 5s": {"electrons_per_atom": 0.7, "centre_eV": -9.75, "lower_mark_eV": -14.9, "upper_mark_eV": -8.8}, "Te 5p": {"electrons_per_atom": 1.2, "centre_eV": -5.59, "lower_mark_eV": -5.8, "upper_mark_eV": -4.3}, "O 2p": {"electrons_per_atom": 4.8, "centre_eV": -2.54, "lower_mark_eV": -5.5, "upper_mark_eV": -1.1}}, "shares_within_0.3_eV_of_the_valence_band_top_percent": {"O 2p": 55, "Tl 6s": 35, "Pa 5f": 4, "Pa 6d": 1, "the rest": 4}, "shares_within_0.3_eV_of_the_conduction_band_bottom_percent": {"Pa 5f": 71, "Te 5s": 11, "O 2p": 9, "Pa 6d": 4, "Tl 6p": 1, "the rest": 4}, "shares_of_the_highest_filled_state_percent": {"O 2p": 57, "Tl 6s": 30, "Pa 5f": 9, "the rest": 4}, "shares_of_the_lowest_empty_state_percent": {"Pa 5f": 56, "Te 5s": 18, "O 2p": 12, "Pa 6d": 6, "Tl 6p": 3, "the rest": 5}}, "structure": {"cell": {"a": 5.657, "c": 11.879}, "sites": [["Tl", "2b", 0, 0, 0], ["Pa", "2c", "1/3", "2/3", 0.25], ["Te", "2d", "2/3", "1/3", 0.25], ["O", "12i", 0.0345, 0.4009, 0.6588]], "relaxed_in": "r²SCAN", "starting_structure": "a calculated one from the Alexandria database"}, "ground_state": {"method": "r²SCAN", "program": "our DFT code", "energy_above_hull_meV_per_atom": 110, "magnetic_order": "none"}, "run_times": {"this_property": ["Our DFT code, r²SCAN single point with density of states (18 atoms, 75 k-points, 720-point k-mesh for the density of states): 28 s on 16 vCPUs (Intel Xeon)."]}}